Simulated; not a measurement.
{"formula": "Rb4MgBr6", "space_group": "R-3c", "property": "band gap under pressure", "method": {"name": "r²SCAN+rVV10, from cells of slightly less and more volume with the shape and atoms relaxed, at 0 K", "program": "dft", "known_error": "In our tests of r²SCAN on nine mostly stiff crystals without moments, the gap's dE/d ln V was on average 1.0 eV from the measured one and its dE/dP 7 meV per GPa, though a soft crystal's error per GPa can be many times that."}, "notes": ["The remaining notes are on the crystal's structure and ground state.", "The gap of a halide in r²SCAN+rVV10 is typically 25 to 35% too narrow, by our tests."], "values": {"gap_slope_with_pressure_meV_per_GPa": 144, "gap_slope_with_log_volume_eV": -2.45, "least_direct_gap_slope_with_log_volume_eV": -2.19, "hydrostatic_bulk_modulus_GPa": 17.0}, "structure": {"cell": {"a": 12.833, "c": 16.159}, "sites": [["Rb", "6a", 0, 0, 0.25], ["Rb", "18e", 0.3724, 0, 0.25], ["Mg", "6b", 0, 0, 0], ["Br", "36f", 0.0273, 0.1852, 0.4031]], "relaxed_in": "r²SCAN+rVV10", "starting_structure": "a calculated one from the Alexandria database"}, "ground_state": {"method": "r²SCAN+rVV10", "program": "dft", "energy_above_hull_meV_per_atom": 0, "band_gap_eV": 4.65, "magnetic_order": "none"}, "notes_on_the_results": {"notes": ["With 2% less and more volume (steps of 0.02 in ln V), and the shape and atoms relaxed, the pressure changes by +0.36 and −0.32 GPa, which is a bulk modulus of 17.0 GPa. Each 1% of volume changes a by 0.37% and c by 0.27%.", "The r²SCAN+rVV10 gap changes by +49 meV when squeezed and by −49 meV when stretched, so dE/d ln V is −2.45 eV and dE/dP is 143.8 meV per GPa.", "The least direct gap changes by +44 meV when squeezed and by −44 meV when stretched, so its dE/d ln V is −2.19 eV and its dE/dP is 128.9 meV per GPa."]}, "run_times": {"this_property": ["r²SCAN+rVV10 relaxation in a fixed cell, 5 runs (22 atoms, 54 k-points): from 8 s to 35 s (both of those: 1 step) on 16 vCPUs (Intel Xeon), summing to 1.7 min.", "r²SCAN+rVV10 single point with band energies, 3 runs (22 atoms, 3×3×3 k-mesh, bands at 9 k-points): 9 to 27 s each on 16 vCPUs (Intel Xeon), summing to 46 s.", "Together these used 40 vCPU-minutes."]}}